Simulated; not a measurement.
{"material": "amorphous Y₅₁Zr₂₉Lu₁₂Ti₈ oxide", "nominal_atomic_percent": {"Lu": 4.47, "O": 62.76, "Ti": 2.98, "Y": 18.99, "Zr": 10.8}, "how_its_cells_were_made": "The learned potential PET-MAD-S 1.6 cooled 6 melts of about 102 atoms (starting temperature 4000 to 4300 K) at 91 to 270 K/ps, with its pressure corrected to DFT's, to 45% of their starting temperature, and then to 300 K in a few ps. VASP, in r²SCAN+rVV10 without spin, then relaxed each glass's atoms and volume at 0 K. Springs kept the hot anions from pairing. So fast a quench leaves more disorder than a real glass has, and the composition may really crystallise or unmix.", "cell": "Number 3 of 6. One cell's values scatter about the glass's.", "atoms_in_the_cell": {"Lu": 5, "O": 64, "Ti": 3, "Y": 19, "Zr": 11}, "structure": {"method": "A learned potential's quench, last relaxed in r²SCAN+rVV10 by our DFT code.", "cubic_cell_side_angstrom": 11.134, "positions_angstrom": {"Lu": [[0.61, 5.37, 1.95], [8.76, 8.74, 5.73], [0.23, 0.45, 5.5], [9.04, 5.93, 4.0], [6.37, 9.54, 0.54]], "O": [[6.77, 4.48, 6.13], [2.51, 7.91, 3.75], [5.35, 0.33, 0.3], [0.86, 2.47, 4.85], [10.62, 8.12, 8.64], [2.66, 10.93, 10.25], [4.97, 7.88, 5.2], [8.2, 2.09, 2.18], [1.83, 8.54, 9.56], [10.68, 0.5, 1.04], [7.52, 8.11, 1.92], [4.63, 7.69, 8.34], [9.9, 6.25, 10.14], [4.48, 4.8, 0.05], [7.45, 9.76, 4.19], [1.92, 5.64, 5.7], [0.74, 5.89, 8.14], [4.48, 8.3, 11.1], [0.03, 5.52, 3.96], [1.29, 2.27, 9.29], [4.39, 5.59, 6.46], [3.04, 10.03, 7.56], [4.78, 6.88, 2.58], [2.7, 2.57, 0.68], [5.98, 5.37, 8.7], [4.9, 11.02, 4.96], [1.08, 4.67, 10.93], [10.7, 10.64, 9.26], [4.79, 3.88, 4.19], [7.33, 4.62, 3.12], [7.86, 10.15, 7.12], [4.43, 1.64, 2.75], [9.9, 8.07, 3.89], [1.99, 8.01, 6.67], [7.1, 5.73, 0.22], [7.36, 2.51, 10.91], [1.45, 7.24, 0.92], [9.61, 4.6, 7.81], [10.11, 1.75, 7.05], [2.59, 4.92, 2.67], [5.1, 9.61, 2.44], [2.25, 9.82, 1.59], [9.86, 8.86, 0.49], [9.27, 3.83, 5.01], [6.71, 2.07, 7.95], [10.11, 6.56, 6.12], [4.15, 1.84, 6.65], [7.46, 7.12, 4.92], [10.51, 3.51, 1.74], [4.41, 2.54, 9.5], [7.2, 8.12, 10.24], [9.46, 5.95, 1.81], [7.73, 10.78, 1.64], [9.89, 2.01, 10.05], [5.16, 10.91, 8.71], [10.87, 9.46, 6.14], [8.23, 7.46, 7.67], [2.1, 11.03, 4.69], [9.93, 0.25, 3.97], [2.91, 6.11, 9.65], [7.68, 11.02, 10.16], [1.09, 0.38, 7.49], [6.95, 1.92, 4.96], [2.9, 4.13, 8.03]], "Ti": [[10.91, 1.3, 8.64], [6.59, 3.69, 4.5], [9.8, 6.42, 7.95]], "Y": [[9.33, 9.72, 2.64], [5.02, 3.68, 7.5], [0.5, 2.47, 0.24], [6.16, 0.32, 6.66], [3.67, 5.95, 4.38], [3.0, 1.06, 8.38], [0.21, 4.36, 5.97], [3.31, 1.66, 4.69], [8.41, 3.12, 6.98], [6.35, 0.42, 3.25], [4.17, 3.77, 1.94], [8.23, 4.1, 1.15], [0.63, 7.49, 4.94], [8.66, 9.37, 8.98], [9.94, 2.36, 3.52], [3.41, 9.43, 5.36], [3.45, 0.45, 1.14], [6.2, 6.77, 6.84], [0.67, 9.84, 0.04]], "Zr": [[0.83, 6.64, 10.02], [8.66, 7.16, 0.39], [2.89, 4.05, 10.05], [6.2, 8.14, 3.53], [6.09, 1.38, 9.84], [5.5, 6.38, 10.28], [8.69, 1.01, 0.43], [3.18, 8.05, 1.8], [2.79, 6.23, 7.54], [3.86, 9.3, 9.29], [0.92, 9.43, 7.81]]}}, "density": {"method": "The volume that VASP's r²SCAN+rVV10 gave after the learned potential's quench.", "known_error": "It was 4% from the measured density (root mean square) in 45 oxide glasses and dense films.", "g_per_cm3": 5.7}, "thermal_conductivity": {"method": "Calculated by the harmonic theory of Allen and Feldman, in r²SCAN+rVV10 without spin, by our plane-wave PAW DFT code. That relaxed the cell's atoms again at its volume, to 0.003 eV/Å, and found its force constants by perturbation theory, at 500 eV and Γ. They were interpolated to 4×4×4 wavevectors, with the long-ranged forces of the Born charges. A mode's diffusivity sums its couplings to the others by the heat flux, and we gave that sum's delta function a Gaussian's standard deviation of 1 meV, which is four spacings of the lower half of the modes. The modes have Bose–Einstein statistics, and the structure is frozen at every temperature. Anharmonicity, the long free paths of sound waves, any electrons' heat and a film's interfaces are left out.", "known_error": "It usually reads low, and it failed its check on films. For about 55 bulk oxide glasses at room temperature, it gave a median 0.8 of the measured value, and 0.65 to 1.1 for eight in ten. About a quarter of those were measured as diffusivities, which we multiplied by our own heat capacities. For 19 oxide and nitride films the median was 0.8 too, but that range was 0.5 to 1.6, and it predicted the changes between one laboratory's films no better than assuming none. In–Zn and In–Ga–Zn oxides read 0.45 to 0.75, and no oxide of Hf or Zr could be checked. Other temperatures are nearly unchecked, and the cold values can be much lower still, as Si₃N₄'s was at 100 K.", "at_300_k_w_per_m_k": 0.887, "along_x_y_and_z_at_300_k_w_per_m_k": [0.84, 0.903, 0.918], "by_temperature_w_per_m_k": {"100 K": 0.449, "150 K": 0.624, "200 K": 0.746, "250 K": 0.83, "300 K": 0.887, "400 K": 0.956, "500 K": 0.994, "600 K": 1.02}}, "dielectric_response": {"method": "Perturbation theory in r²SCAN+rVV10 by our DFT code, on a shifted 2×2×2 mesh, with the ions' part from the harmonic modes at Γ. One soft mode can dominate that part in a cell.", "known_error": "These weren't themselves checked against measurements. In 356 oxide cells both constants were a median 2% above those of a method in VASP, whose static constant erred by about 25% against measured oxides. That one was 1.6 to 1.8 times too high for five of nine films with much La or Zr, and only 0.4 to 0.6 of the four highest measured constants, those of Nb₂O₅, SrTa₂O₆, LaLuO₃ and a bismuth borate.", "electronic_dielectric_constant": 4.21, "static_dielectric_constant": 19.7, "mean_born_charges_e": {"Lu": 3.66, "O": -2.49, "Ti": 4.39, "Y": 3.83, "Zr": 5.01}}, "notes_on_the_results": {"remarks": ["1 of the 6 melts showed Bragg peaks at first, and ended amorphous only when cooled again, faster."]}, "run_times": ["r²SCAN+rVV10 relaxation, perturbation theory with a field and Allen–Feldman sums in our DFT code (102 atoms): 697 s on 16 vCPUs (AMD EPYC)."]}